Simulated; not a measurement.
{"formula": "CuAl2O4", "space_group": "I4_1/amd", "property": "dielectric response", "method": {"name": "r²SCAN finite displacements for the vibrations and the Born charges, by forces and Berry phases, and HSE06 perturbation theory for the electronic permittivity, at 0 K, in its magnetic order and averaged over that order's domains", "program": "dft", "known_error": "In our tests of this method on magnetic insulators in which HSE06 gave a value, most of them with a U, the electronic permittivity was typically 5% from the measured one (12 crystals, whose mean errors reached 10%), and the static one typically 7% (15, many measured at room temperature, whose mean errors reached 21%)."}, "notes": ["Perturbation theory here doesn't take r²SCAN with spin, so the electronic permittivity is HSE06's, on the same structure.", "The indices and the reflectance, at normal incidence, hold well below the gap and above the vibrations, and the polarisability is by Clausius and Mossotti's relation. A single permittivity is a mean over directions, and the single index and the reflectance follow from the mean electronic permittivity. The principal indices are listed lowest first, and the birefringence is their spread.", "Tensors have x along a and y in the plane of a and b, and a Born tensor is that of the atom at its site's listed position, with a row for each direction of the field.", "The listed frequencies are harmonic, at Γ and transverse, with each degenerate set given once. Stability away from Γ wasn't calculated.", "The remaining notes are on the crystal's structure and ground state.", "r²SCAN can choose the wrong magnetic order, or give one to a crystal that really has none."], "caution": "Some of these results are doubtful; see the notes after them.", "values": {"static_permittivity": 31.7, "electronic_permittivity": 3.57, "ionic_permittivity": 28.1, "refractive_index": 1.89, "principal_refractive_indices": [1.879, 1.893, 1.893], "birefringence": 0.014, "reflectance_below_the_gap": 0.095, "electronic_polarisability_Å3_per_formula_unit": 7.19, "static_permittivity_tensor": [[11.7, 0, 0], [0, 11.7, 0], [0, 0, 71.6]], "electronic_permittivity_tensor": [[3.58, 0, 0], [0, 3.58, 0], [0, 0, 3.53]], "born_charges_e": [{"site": "Cu", "mean": 2.49, "tensor": [[2.49, 0, 0], [0, 2.49, 0], [0, 0, 2.48]]}, {"site": "Al", "mean": 3.23, "tensor": [[3.66, 0, 0], [0, 2.88, 0.7], [0, 0.03, 3.14]]}, {"site": "O", "mean": -2.24, "tensor": [[-1.73, 0, 0], [0, -2.78, -0.72], [0, -0.21, -2.19]]}], "infrared_active_frequencies_cm-1": [58, 232, 257, 456, 472, 496, 518, 560, 576, 636], "permittivity_that_each_adds": [21.0, 0.86, 0.01, 0.83, 2.7, 0.74, 0.6, 0.73, 0.54, 0.1], "other_optical_frequencies_cm-1": [100, 201, 237, 364, 372, 386, 404, 406, 438, 443, 447, 456, 591, 615, 623, 671, 679, 755, 763], "highest_polar_longitudinal_frequency_cm-1": 859}, "structure": {"origin_choice": 2, "cell": {"a": 5.853, "c": 7.624}, "sites": [["Cu", "4a", 0, 0.75, 0.125], ["Al", "8d", 0, 0, 0.5], ["O", "16h", 0, 0.0379, 0.2531]], "relaxed_in": "r²SCAN", "starting_structure": "a calculated one from the Open Quantum Materials Database"}, "ground_state": {"method": "r²SCAN", "program": "dft", "energy_above_hull_meV_per_atom": 65, "magnetic_order": "antiferromagnetic"}, "notes_on_the_results": {"notes": ["Those differ slightly, which adds to the error of any difference between the runs, and can by itself fail a check.", "Of the 28.1 that the ions add to the mean permittivity, 21.0 comes from the vibration at 58 cm⁻¹ (kinetic energy 60% Cu, 28% O and 12% Al) and 2.70 from that at 472 cm⁻¹ (60% O and 36% Al). The polar vibrations' mean frequency, weighted by what each adds and taken over inverse squares, is 67 cm⁻¹.", "The lowest optical vibration's kinetic energy is 60% Cu, 28% O and 12% Al, and the highest one's 100% O.", "Where the gap without exact exchange is narrow or closed, as it is here, HSE06's electronic permittivity can be far off.", "Whether it has a gap depends on its magnetic state, since it is a metal in at least one other that was tried.", "The structure's symmetry forbids piezoelectricity.", "For comparison, the crystal was relaxed again and calculated wholly in PBEsol, with a U of 7 eV on Cu. Its volume there is 0.6% larger. Its gap on the k-mesh is then 1.52 eV. That gives a mean electronic permittivity of 4.41 and a static one of 15.6, with the lowest vibration at 102 cm⁻¹. That relaxation, and any run in PBEsol with phonons or Berry phases, count in this record's times, but not in its values.", "The remaining notes are on the crystal's structure and ground state.", "Without a U, the gap in r²SCAN of a compound with moments on an open d shell can be several times too narrow."]}, "run_times": {"this_property": ["r²SCAN finite-difference Γ-point phonons with their ground state (28 atoms, 150 k-points, spin-polarised): 7.5 min on 16 vCPUs (AMD EPYC).", "r²SCAN single point with Berry-phase polarisation, 16 runs (28 atoms, 245 k-points, spin-polarised): 13 s to 1.9 min each on 16 vCPUs, summing to 13 min.", "HSE06 single point (28 atoms, 36 k-points, spin-polarised): 19 s on 16 vCPUs (AMD EPYC).", "HSE06 DFPT permittivity and Born charges with their ground state (28 atoms, 36 k-points, further k-points of its own for the field's response, spin-polarised): 2.7 min on 32 vCPUs (AMD EPYC).", "r²SCAN finite-difference Γ-point phonons with their ground state (28 atoms, 588 k-points, spin-polarised): 49 min on 16 vCPUs (AMD EPYC).", "PBEsol+U single point, 2 runs (28 atoms, 36 k-points, spin-polarised): 12 to 14 s each on 4 vCPUs (AMD EPYC).", "PBEsol+U single point (28 atoms, 150 k-points, spin-polarised): 12 s on 16 vCPUs (AMD EPYC).", "PBEsol+U search for the lowest filling of the orbitals (28 atoms, 18 k-points, spin-polarised, light settings): 69 s on 4 vCPUs (AMD EPYC).", "PBEsol+U relaxation (28 atoms, 36 k-points, spin-polarised, 5 steps): 10 s on 16 vCPUs (AMD EPYC).", "PBEsol+U single point with band energies, 4 runs (28 atoms, 150 k-points, spin-polarised): from 13 s (bands at 6 k-points) to 23 s (bands at 71 k-points) on 16 vCPUs (AMD EPYC), summing to 68 s.", "PBEsol+U DFPT Γ-point phonons, permittivity and Born charges with their ground state (28 atoms, 64 k-points, further k-points of its own for the field's response, spin-polarised): 3.4 min on 16 vCPUs (Intel Xeon).", "Together these used 22 vCPU-hours."]}}